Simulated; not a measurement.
{"formula": "Bi", "space_group": "Im-3m", "property": "electron–phonon coupling and superconductivity", "method": {"name": "An attempt at harmonic phonons and their coupling to the electrons by linear response in r²SCAN, without spin–orbit coupling", "program": "dft", "known_error": "In our tests, several metals that have been made had an imaginary phonon in PBEsol, and of the 48 that didn't, three had one in r²SCAN."}, "notes": ["The second relaxation and the linear response have no dispersion forces."], "caution": "The crystal's structure or ground state is in some doubt; see the notes after the results.", "values": {"electron_phonon_coupling_lambda": null, "superconducting_temperature_K": null}, "structure": {"cell": {"a": 3.939}, "sites": [["Bi", "2a", 0, 0, 0]], "relaxed_in": "r²SCAN+rVV10", "starting_structure": "a calculated one from the Materials Project"}, "ground_state": {"method": "r²SCAN+rVV10", "program": "dft", "energy_above_hull_meV_per_atom": 187, "magnetic_order": "none"}, "notes_on_the_results": {"notes": ["No value is given. In r²SCAN it has an imaginary harmonic phonon, of 5.4i meV at q = (0.5, 0.5, 0) in the reciprocal axes of the cell that is given. The crystal may distort, or be held by its atoms' own motion, or the functional may be wrong. In that phonon, Bi has 100% of the atoms' mean square displacement. Of the mean square motion between Bi and its nearest neighbours (Bi), 33% is along the bonds and the rest across them. For the linear response, the crystal was first relaxed again in r²SCAN, where its volume is 1.7% larger. Spin–orbit coupling is left out, which may matter with Bi.", "The remaining notes are on the crystal's structure and ground state.", "Another structure of this formula, a measured one (COD 9009658) in space group R-3m, lies 187 meV per atom below the crystal."]}, "run_times": {"this_property": ["r²SCAN single point (1 atom, 7×7×7 k-mesh): 5 s on 4 vCPUs (AMD EPYC 7R32).", "r²SCAN relaxation, 2 runs (1 atom): 7 s (15×15×15 k-mesh, 4 steps) and 7 s (19×19×19 k-mesh, 2 steps) on 4 vCPUs (Intel Xeon).", "r²SCAN DFPT electron–phonon coupling with its ground state, Boltzmann resistivity and Eliashberg equations, stopped early after an imaginary phonon (1 atom, 12×12×12 k-mesh, 4×4×4 q-mesh): 26 s on 16 vCPUs (Intel Xeon).", "Together these used 8.2 vCPU-minutes."]}}